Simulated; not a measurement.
{"formula": "Hf3TaC4", "space_group": "R-3m", "property": "surface energy and work function", "of": {"face": "(0 0 0 1)", "termination": "half a plane of Ta, with C at 1.25 Å beneath it as cut"}, "method": {"name": "r²SCAN on a slab", "program": "dft", "known_error": "In our r²SCAN tests, work functions were 0.2 eV too low on average and up to 0.7 (37 faces of 16 crystals), and five elements' mean surface energies within 21% of measurement; compounds' are untested."}, "notes": ["The surface stress is rough: in our test on one face of a metal, it went from 0.8 to 1.9 N/m with the mesh and the thickness.", "The cut leaves half of one plane on each side, and a face that ends in a whole plane can have very different values.", "The cut breaks 32.9 Hf–Ta (3.23 Å), 32.9 Ta–C (2.25 Å) and 21.9 Ta–Ta (3.25 Å) bonds per nm², for the two new faces together.", "The slab is bare and stoichiometric. A learned potential (PET-OMat) chose its cut and starting positions, from which r²SCAN relaxed it. A reconstruction may have been missed, and no other thickness was tried.", "The values leave out spin–orbit coupling."], "structure": {"cell": {"a": 3.245, "c": 31.853}, "sites": [["Hf", "3a", 0, 0, 0], ["Hf", "6c", 0, 0, 0.2493], ["Ta", "3b", 0, 0, 0.5], ["C", "6c", 0, 0, 0.1273], ["C", "6c", 0, 0, 0.3758]], "relaxed_in": "r²SCAN", "starting_structure": "a calculated one, made by putting other elements into a structure from the Materials Project or the Crystallography Open Database and relaxing it with the learned potential PET-OMat", "slab": {"atoms": 16, "thickness_A": 10.6, "surface_cell": {"a": 3.25, "b": 5.62, "gamma": 90.0}}}, "values": {"surface_energy_J_per_m2": 4.36, "work_function_eV": 3.58, "tensile_surface_stress_averaged_over_directions_N_per_m": -2.5, "outer_atoms_move_out_from_slab_middle_A": {"Ta": -0.29}}, "ground_state": {"method": "r²SCAN", "program": "dft", "energy_above_hull_meV_per_atom": 10, "magnetic_order": "none"}, "notes_on_the_results": {"notes": ["Another cut of this face gives 4.93 J/m², as the mean of its two sides.", "Another cut of this face gives 4.25 J/m², as the mean of its two sides.", "The remaining notes are on the crystal's structure and ground state.", "The crystal lies 10 meV per atom above another structure of this formula, one from Alexandria in space group Cmmm."]}, "run_times": {"this_property": ["The learned potential PET-OMat, first guess at the structure, which DFT may not use (8 atoms): 8 s on 4 vCPUs (AMD EPYC).", "The learned potential PET-OMat, screening and relaxations of candidate slabs, 3 runs (at most 112 atoms): from 29 s (1 face) to 1.8 min (14 faces) on 16 vCPUs, summing to 2.9 min.", "r²SCAN relaxation in a fixed cell (40 atoms, 36 k-points, cell with vacuum, 5 steps): 4 s on one H100 GPU.", "r²SCAN single point, 2 runs: 1.7 min (40 atoms, 85 k-points, cell with vacuum) and 5.8 min (8 atoms, 2,465 k-points) on 4 vCPUs (Intel Xeon).", "r²SCAN relaxation in a fixed cell (8 atoms, 144 k-points, cell with vacuum, 5 steps): 32 s on 4 vCPUs (Intel Xeon).", "r²SCAN relaxation in a fixed cell, 4 runs (cell with vacuum): from 34 s (16 atoms, 84 k-points, 5 steps) to 4.5 min (64 atoms, 24 k-points, 6 steps) on 16 vCPUs, summing to 6.3 min.", "r²SCAN single point, 2 runs (8 atoms): 26 s (289 k-points, cell with vacuum) and 88 s (2,023 k-points) on 4 vCPUs (Intel Xeon).", "r²SCAN single point, 7 runs: from 41 s (16 atoms, 170 k-points, cell with vacuum) to 3.0 min (64 atoms, 54 k-points, cell with vacuum) on 16 vCPUs (Intel Xeon), summing to 10 min.", "Together these used 5.9 vCPU-hours and 4 s of an H100.", "These runs were for 6 cuts of its faces together."]}}